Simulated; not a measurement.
{"formula": "HgAsS2", "space_group": "C2", "property": "refractive index and optical absorption", "method": {"name": "r²SCAN+rVV10 by independent particles, moved to HSE06's gap, without excitons, local fields, phonons or spin–orbit coupling", "program": "dft", "known_error": "In our tests on 54 crystals with direct gaps over 1.2 eV, it missed the refractive index measured below the gap by 3% on average, while Abbe numbers were about a quarter too high, and absorption near the edge was often only half the measured."}, "notes": ["Local fields would lower the index and the absorption most for light polarised perpendicular to its layers. In our tests on four layered semiconductors, that index less the one within the layers was 0.2 to 0.6 too high, so a large birefringence may be half the real one, and a small one many times too small or of the wrong sign. If p, d or f levels of Hg form a band edge, spin–orbit coupling mixes them, which can brighten a weak or forbidden transition, though not one that parity forbids, and can shrink the spread between polarisations.", "The onsets share the error of HSE06's gap. In our tests on 150 semiconductors to which it gave 1 to 4 eV, HSE06 missed the measured gap by 0.3 eV on average, and was up to about 1 eV too narrow in ionic ones.", "Coordinates of k are in the reciprocal axes of the conventional cell.", "The remaining notes are on the crystal's structure and ground state.", "The gap in r²SCAN+rVV10 is typically 20 to 30% too narrow, by our tests."], "structure": {"cell": {"a": 12.001, "b": 5.678, "c": 6.574, "beta": 119.54}, "sites": [["Hg", "4c", 0.1947, 0, 0.1551], ["As", "4c", 0.0449, 0.6039, 0.3638], ["S", "4c", 0.0657, 0.9957, 0.3409], ["S", "4c", 0.1439, 0.5192, 0.9641]], "relaxed_in": "r²SCAN+rVV10", "starting_structure": "a calculated one from the Alexandria database"}, "values": {"refractive_index_at_long_wavelengths": 2.76, "electronic_permittivity": 7.6, "refractive_index_at_589_nm": 3.04, "refractive_index_at_589_nm_by_polarisation": {"at 58° from c": 2.86, "along b": 2.9, "at 28° from a": 3.33}, "birefringence_at_long_wavelengths": 0.367, "birefringence_at_589_nm": 0.478, "abbe_number": null, "onset_of_direct_absorption_at_1_per_μm_eV": 2.56, "onset_above_band_gap_eV": 0.73, "onset_of_direct_absorption_at_10_per_μm_eV": 2.99, "direct_absorption_at_589_nm_per_μm": 0, "efficiency_of_an_ideal_solar_cell_0.5_μm_thick_by_direct_absorption_percent": 7.8}, "ground_state": {"method": "r²SCAN+rVV10", "program": "dft", "energy_above_hull_meV_per_atom": 47, "magnetic_order": "none"}, "notes_on_the_results": {"notes": ["Every transition is moved up by 0.65 eV, which makes the least direct gap 2.46 eV, as in HSE06. The band gap in HSE06 is 1.83 eV, and without phonons nothing is absorbed between the two.", "The transition across r²SCAN+rVV10's least direct gap, at the zone-boundary point k = (1, 0, −0.5), is weak: its Kane energy 2|p|²/m is 0.42 eV, as a mean over polarisations. The first transition at that point whose mean Kane energy is 1 eV or more lies 1.30 eV higher.", "Some polarisation reaches 1 per μm at 2.51 eV, and at 2.60 eV all of them do, a spread of 0.09 eV. The first polarisation lies at 5° from a and the last along b, 90° apart.", "Up to 9 eV, the mean ε₂, smoothed by 0.1 eV, has a peak of 13 at 4.9 eV.", "The mean index rises by 0.3470 from 656 to 486 nm, for an Abbe number of 5.9, which doesn't count, since the crystal absorbs at or near those wavelengths.", "Sunlight (AM1.5G) offers 18.8 mA/cm² above the band gap of 1.83 eV, of which a film 500 nm thick on a mirror, with no reflection at its front, absorbs 5.7 by direct transitions. With only the radiative loss of a perfect absorber with that gap, a film's efficiency would be 7.8%. With so indirect a gap a real film also absorbs with a phonon's help, as silicon does, and could be far more efficient."]}, "run_times": {"this_property": ["HSE06 single point with band energies (8 atoms, 75 k-points, bands at 6 k-points): 36 s on 16 vCPUs (Intel Xeon).", "r²SCAN+rVV10 single point with independent-particle optics (8 atoms, 100 k-points, 84 bands, k·p interpolation between the k-points): 1.8 min on 4 vCPUs (Intel Xeon).", "r²SCAN+rVV10 single point with independent-particle optics (8 atoms, 100 k-points, 1 k-point for the optics, 15 empty bands): 69 s on 4 vCPUs (Intel Xeon).", "Together these used 21 vCPU-minutes."]}}